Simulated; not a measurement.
{"material": "LuAgSi", "space_group": "P-62m (189)", "method": "Plane-wave PAW DFT in our DFT code, on a perfect, fully ordered crystal, which may really be disordered, or stable only at another pressure or temperature. The main method, r²SCAN, relaxed it at 0 K within its space group, and searched its primitive cell for a lower electronic or magnetic state. Its Fermi surface is in r²SCAN, PBEsol, LAK (the meta-GGA of Lebeda, Aschebrock and Kümmel), HSE06 and r²SCAN with spin–orbit coupling, all from that structure and any moments, with no further search. Spin–orbit coupling is left out unless it's named. The interpolated bands were cut into sheets at a row of energies, for a thermal mean at 295 K, and Chambers's formula was summed over the electrons' semiclassical orbits on them, without magnetic breakdown. Except in any section on phonons, the scattering isn't calculated. Every state is assumed to have either the same mean free path λ or the same relaxation time, whose size then cancels from the weak-field Hall coefficient.", "definitions": "The Hall tensor R is that of E = (R B) × J, and is negative for electrons. Its mean is a third of its trace. The Hall density is 1/|eR|, from that mean, and counts the carriers only for a single round pocket. ρλ is the resistivity times an equal path, and its mean is that of the mean conductivity. The Hall mobility is the size of the mean R over the mean resistivity, so in an anisotropic metal it mixes directions. It's left out where the anisotropy is extreme, or puts it above the mobility for every choice of axes. The ballistic conductance is per area of the named plane. x lies along a, y in the plane of a and b, and z at right angles to both.", "tests": "Our tests, as shares of a Hall tensor's largest component (or of 0.5e-10 m³/C, if that is more), for assumed scattering: in the main method, finer meshes and sheets moved about 4,000 metals' tensors at 0 K by a median 0.3%, about one in 100 by over 10%, and the worst by 56%. Our own sum over the triangles stands in for the orbits where the usual sheets failed, where ρλ differs over tenfold between directions, or where the tensors at 0 and 295 K lie very far apart. In PBEsol, VASP with BoltzTraP2 repeated 131 cells of up to 8 atoms within a median 2.5% for equal paths and 5% for equal times, though a tenth were over about 20% off, and the worst 73%. The finer settings moved the mean transverse magnetoresistance at 100 T nm by a median 0.3% of itself and up to 20%, where it's over 0.001%. HSE06's k-mesh is twice as coarse as the others', and neither it nor the phonons' meshes were tested.", "lab_check": "Our Hall coefficients missed their lab check, which was fixed beforehand for equal paths. In 15 nonmagnetic compounds at room temperature, two of them silicides and none an aluminide, the main method's differed from the measured ones by a median 59%, with one sign wrong, and 5 of 14 elements' signs were wrong too. For equal times the compounds' differed by 57%, with no sign wrong. With the phonons' own scattering they differed by 39%, with no sign wrong, in the 14 that gave a value. Most of the measurements are of films or were read off figures, and three doubtful ones were left out. Other studies of three of our worst misses, which we looked for only afterwards, differ from those used by up to tenfold and lie nearer to ours, so these figures may overstate our errors up to twofold.", "series": ["Crystals in P-62m with 3 Ag, 3 Lu and 1+2 X in the primitive cell: Hall coefficients"], "doubts": ["Some of these results are doubtful; see the notes after them."], "with_the_phonons'_scattering": "Its phonons weren't calculated, so its stability is unchecked too.", "Hall_coefficient_at_295_K_for_assumed_scattering_1e-10_m3_C": {"r²SCAN": {"equal_mean_free_paths": {"field along a": -35.2, "field along c": 62.0, "mean": -2.82}, "equal_relaxation_times": {"field along a": -43.5, "field along c": 62.4, "mean": -8.19}}, "PBEsol": {"equal_mean_free_paths": {"field along a": -22.4, "field along c": 45.7, "mean": 0.317}, "equal_relaxation_times": {"field along a": -30.9, "field along c": 49.3, "mean": -4.16}}, "LAK": {"equal_mean_free_paths": {"field along a": -40.2, "field along c": 67.1, "mean": -4.41}, "equal_relaxation_times": {"field along a": -45.7, "field along c": 62.8, "mean": -9.57}}, "HSE06": {"equal_mean_free_paths": {"field along a": -48.1, "field along c": 84.2, "mean": -3.97}, "equal_relaxation_times": {"field along a": -60.2, "field along c": 85.8, "mean": -11.5}}, "r²SCAN with spin–orbit coupling": {"equal_mean_free_paths": {"field along a": -38.1, "field along c": 60.9, "mean": -5.08}, "equal_relaxation_times": {"field along a": -46.8, "field along c": 59.0, "mean": -11.5}}}, "its_mean_for_equal_paths": {"sign": "The methods disagree on its sign.", "range_across_methods_1e-10_m3_C": 5.4, "as_percent_of_their_mean_size": 160.0, "equal_times_give_the_opposite_sign_in": ["PBEsol"]}, "by_band_in_r²SCAN_for_equal_paths": {"about": "The bands near the Fermi level, upwards in energy, but for those with next to no part. Two that a screw axis sticks together on a face of the zone count as one.", "bands": [{"percent_of_the_conductivity": 1.3, "part_of_the_mean_Hall_coefficient_1e-10_m3_C": 4.64}, {"percent_of_the_conductivity": 13.5, "part_of_the_mean_Hall_coefficient_1e-10_m3_C": 15.1}, {"percent_of_the_conductivity": 26.0, "part_of_the_mean_Hall_coefficient_1e-10_m3_C": 20.6}, {"percent_of_the_conductivity": 59.2, "part_of_the_mean_Hall_coefficient_1e-10_m3_C": -43.1}, {"percent_of_the_conductivity": 0.0, "part_of_the_mean_Hall_coefficient_1e-10_m3_C": -0.077}]}, "magnetoresistance": {"about": "The rise of the resistivity in a field, in % and to no finer than 0.001, for equal paths. It depends only on the field times the path. A mean is over fields and currents along x, y and z. These values have no lab check.", "transverse_mean": {"r²SCAN": {"100 T nm": 2.4, "1000 T nm": 90.0}, "PBEsol": {"100 T nm": 2.0, "1000 T nm": 78.0}, "LAK": {"100 T nm": 2.9, "1000 T nm": 100.0}, "HSE06": {"100 T nm": 3.1, "1000 T nm": 110.0}, "r²SCAN with spin–orbit coupling": {"100 T nm": 2.3, "1000 T nm": 88.0}}, "longitudinal_mean": {"r²SCAN": {"100 T nm": 0.62, "1000 T nm": 13.0}, "PBEsol": {"100 T nm": 0.56, "1000 T nm": 13.0}, "LAK": {"100 T nm": 0.8, "1000 T nm": 16.0}, "HSE06": {"100 T nm": 0.8, "1000 T nm": 15.0}, "r²SCAN with spin–orbit coupling": {"100 T nm": 0.59, "1000 T nm": 13.0}}, "in_r²SCAN_at_100_T_nm": {"field along x": {"current along x": 0.89, "current along y": 2.6, "current along z": 3.9}, "field along y": {"current along x": 2.7, "current along y": 0.85, "current along z": 3.8}, "field along z": {"current along x": 0.79, "current along y": 0.79, "current along z": 0.1}}}, "Fermi_surface": {"r²SCAN": {"rho_lambda_1e-16_ohm_m2": {"along a": 108.0, "along c": 50.3, "mean": 78.2}, "mean_speed_1e5_m_s": 3.88, "ballistic_conductance_1e15_S_m2": {"(0001)": 0.122, "(10-10)": 0.075, "(11-20)": 0.0733, "(10-11)": 0.114}}, "PBEsol": {"rho_lambda_1e-16_ohm_m2": {"along a": 85.5, "along c": 42.6, "mean": 64.0}, "mean_speed_1e5_m_s": 3.96, "ballistic_conductance_1e15_S_m2": {"(0001)": 0.146, "(10-10)": 0.0944, "(11-20)": 0.0918, "(10-11)": 0.137}}, "LAK": {"rho_lambda_1e-16_ohm_m2": {"along a": 118.0, "along c": 53.8, "mean": 84.3}, "mean_speed_1e5_m_s": 3.95, "ballistic_conductance_1e15_S_m2": {"(0001)": 0.114, "(10-10)": 0.0697, "(11-20)": 0.0683, "(10-11)": 0.106}}, "HSE06": {"rho_lambda_1e-16_ohm_m2": {"along a": 134.0, "along c": 57.1, "mean": 92.6}, "mean_speed_1e5_m_s": 4.26, "ballistic_conductance_1e15_S_m2": {"(0001)": 0.106, "(10-10)": 0.0614, "(11-20)": 0.0601, "(10-11)": 0.0978}}, "r²SCAN with spin–orbit coupling": {"rho_lambda_1e-16_ohm_m2": {"along a": 107.0, "along c": 51.2, "mean": 78.5}, "mean_speed_1e5_m_s": 3.85, "ballistic_conductance_1e15_S_m2": {"(0001)": 0.12, "(10-10)": 0.0757, "(11-20)": 0.0736, "(10-11)": 0.113}}}, "at_0_K": {"Hall_coefficient_1e-10_m3_C": {"r²SCAN": {"equal_mean_free_paths": {"field along a": -37.2, "field along c": 64.1, "mean": -3.48}, "equal_relaxation_times": {"field along a": -46.6, "field along c": 63.3, "mean": -9.99}}, "PBEsol": {"equal_mean_free_paths": {"field along a": -23.0, "field along c": 43.3, "mean": -0.927}, "equal_relaxation_times": {"field along a": -32.8, "field along c": 46.7, "mean": -6.3}}, "LAK": {"equal_mean_free_paths": {"field along a": -42.8, "field along c": 69.4, "mean": -5.41}, "equal_relaxation_times": {"field along a": -49.5, "field along c": 64.3, "mean": -11.5}}, "HSE06": {"equal_mean_free_paths": {"field along a": -51.5, "field along c": 87.1, "mean": -5.29}, "equal_relaxation_times": {"field along a": -64.6, "field along c": 88.2, "mean": -13.7}}, "r²SCAN with spin–orbit coupling": {"equal_mean_free_paths": {"field along a": -38.9, "field along c": 61.6, "mean": -5.41}, "equal_relaxation_times": {"field along a": -50.7, "field along c": 59.0, "mean": -14.1}}}, "largest_change_of_a_component_with_finer_meshes_and_sheets_in_r²SCAN": {"equal_mean_free_paths": {"1e-10_m3_C": 0.11, "percent_of_the_largest_component": 0.2}, "equal_relaxation_times": {"1e-10_m3_C": 0.18, "percent_of_the_largest_component": 0.3}}}, "copper_calculated_likewise": {"Hall_coefficient_at_295_K_1e-10_m3_C": {"with_the_phonons'_scattering": {"r²SCAN": -0.399, "PBEsol": -0.389, "RPBE": -0.477}, "equal_mean_free_paths": {"r²SCAN": -0.357, "PBEsol": -0.358, "LAK": -0.35, "HSE06": -0.375}, "equal_relaxation_times": {"r²SCAN": -0.452, "PBEsol": -0.453, "LAK": -0.444, "HSE06": -0.472}}, "transverse_magnetoresistance_at_100_T_nm_percent": {"r²SCAN": 0.027, "PBEsol": 0.027, "LAK": 0.027, "HSE06": 0.028}}, "structure_in_r²SCAN": {"conventional_cell": {"lengths_A": [6.9072, 6.9072, 4.108], "angles_deg": [90.0, 90.0, 120.0]}, "primitive_vectors_A": [[6.9072, 0.0, 0.0], [-3.4536, 5.9818, 0.0], [0.0, 0.0, 4.108]], "fractional_sites": [["Lu", 0.4188, 0.0, 0.0], ["Lu", 0.0, 0.4188, 0.0], ["Lu", 0.5812, 0.5812, 0.0], ["Ag", 0.7487, 0.0, 0.5], ["Ag", 0.0, 0.7487, 0.5], ["Ag", 0.2513, 0.2513, 0.5], ["Si", 0.0, 0.0, 0.0], ["Si", 0.3333, 0.6667, 0.5], ["Si", 0.6667, 0.3333, 0.5]]}, "notes_on_the_results": {"doubts": ["In r²SCAN its bands' parts of the mean Hall coefficient for equal paths nearly cancel, so unequal scattering could change even its sign.", "In r²SCAN its ρλ differs 2.1-fold between directions, so a polycrystal's Hall coefficient can lie far from this mean."]}, "run_times": ["r²SCAN relaxation of the crystal, with a search for lower electronic states, in our DFT code (9 atoms): 294 s on 32 vCPUs (Intel Xeon).", "r²SCAN Fermi sheets at 295 K, with their orbits in a magnetic field, in our DFT code (9 atoms): 114 s on 16 vCPUs (Intel Xeon).", "r²SCAN Fermi sheets at 0 K, with their orbits in a magnetic field, in our DFT code, 2 runs (9 atoms): 44 to 49 s each on 16 vCPUs (AMD EPYC, Intel Xeon).", "PBEsol Fermi sheets at 295 K, with their orbits in a magnetic field, in our DFT code (9 atoms): 153 s on 16 vCPUs (Intel Xeon).", "PBEsol Fermi sheets at 0 K, with their orbits in a magnetic field, in our DFT code (9 atoms): 15 s on 16 vCPUs (AMD EPYC).", "LAK Fermi sheets at 295 K, with their orbits in a magnetic field, in our DFT code (9 atoms): 176 s on 16 vCPUs (Intel Xeon).", "LAK Fermi sheets at 0 K, with their orbits in a magnetic field, in our DFT code (9 atoms): 61 s on 16 vCPUs (Intel Xeon).", "HSE06 Fermi sheets at 295 K, with their orbits in a magnetic field, in our DFT code (9 atoms): 128 s on 16 vCPUs (AMD EPYC).", "HSE06 Fermi sheets at 0 K, with their orbits in a magnetic field, in our DFT code (9 atoms): 94 s on 16 vCPUs (Intel Xeon).", "r²SCAN with spin–orbit coupling Fermi sheets at 295 K, with their orbits in a magnetic field, in our DFT code (9 atoms): 119 s on 16 vCPUs (Intel Xeon).", "r²SCAN with spin–orbit coupling Fermi sheets at 0 K, with their orbits in a magnetic field, in our DFT code (9 atoms): 90 s on 16 vCPUs (AMD EPYC)."]}